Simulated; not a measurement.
{"formula": "SrYbI4", "space_group": "P2/m", "property": "electric field gradients and quadrupole couplings", "method": {"name": "r²SCAN+rVV10", "program": "dft", "known_error": "In our tests on 74 crystals, 83 quadrupole couplings of various elements lay typically 10% from the measured ones, and within 25% four times in five, though small ones can be far off."}, "notes": ["The gradients are for atoms at rest. Vzz is the tensor's principal value of largest size. A coupling is the size of eQVzz/h, for the isotope's tabulated quadrupole moment Q (Stone, IAEA, INDC(NDS)-0833, 2021). A site's number counts its element's sites in the structure's order.", "Spin–orbit coupling is left out, which can move the gradients at and beside Yb and I. In our tests it moved some heavy elements' by next to nothing, and Bi's in Bi₂Se₃ by over half.", "The remaining notes are on the crystal's structure and ground state.", "r²SCAN binds trivalent Yb too weakly, by about 0.6 eV for each Yb atom beyond its usual error, and divalent YbCl₂ by 0.4, in our tests against measurement.", "r²SCAN puts ytterbium's filled 4f states too high, so the real gap may be much wider than r²SCAN's.", "The ground state's two gaps alone don't show whether spin–orbit coupling has inverted the bands.", "With spin–orbit coupling a gap in r²SCAN+rVV10 is usually too narrow, unless the bands are inverted, so it needn't be nearer the real one than the gap without."], "caution": "Some of these results are doubtful; see the notes after them.", "structure": {"cell": {"a": 7.48, "b": 4.565, "c": 7.965, "beta": 110.44}, "sites": [["Sr", "1a", 0, 0, 0], ["Yb", "1f", 0, 0.5, 0.5], ["I", "2m", 0.2531, 0, 0.7373], ["I", "2n", 0.2584, 0.5, 0.2663]], "relaxed_in": "r²SCAN+rVV10", "starting_structure": "a calculated one from the Alexandria database"}, "values": {"sites": {"Sr": {"Vzz_1e21_V_per_m2": 1.23, "asymmetry": 0.82, "isotope": "87Sr", "quadrupole_coupling_size_MHz": 9.07, "highest_NQR_line_MHz": 1.43}, "Yb": {"Vzz_1e21_V_per_m2": 2.1, "asymmetry": 0.33}, "I1": {"Vzz_1e21_V_per_m2": 4.17, "asymmetry": 0.8, "Vzz_axis": "along b", "isotope": "127I", "quadrupole_coupling_size_MHz": 69.5, "highest_NQR_line_MHz": 19.0}, "I2": {"Vzz_1e21_V_per_m2": 3.45, "asymmetry": 0.42, "Vzz_axis": "at 20° to its shortest bond (to Yb)", "isotope": "127I", "quadrupole_coupling_size_MHz": 57.5, "highest_NQR_line_MHz": 16.7}}}, "ground_state": {"method": "r²SCAN+rVV10", "program": "dft", "energy_above_hull_meV_per_atom": 16, "magnetic_order": "none"}, "notes_on_the_results": {"notes": ["By Löwdin's projections, I1's p orbital along the axis of Vzz holds 1.75 electrons, and the two across it 1.77 each on average; I2's p orbital along the axis of Vzz holds 1.76 electrons, and the two across it 1.77 each on average. These counts move charge from anions to cations, so they compare only between sites with like neighbours, and to about 0.03 electron. In our tests an imbalance of under 0.2 electron followed the gradient poorly.", "Where the asymmetry is near 1, Vzz's sign and axis say little."]}, "run_times": {"this_property": ["r²SCAN+rVV10 single point with electric field gradients (6 atoms, 150 k-points): 18 s on 4 vCPUs (AMD EPYC).", "r²SCAN+rVV10 single point (6 atoms, 150 k-points): 59 s on 4 vCPUs (Intel Xeon).", "Together these used 5.1 vCPU-minutes."]}}